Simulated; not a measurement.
{"formula": "CsTl(SeH)2", "space_group": "I4/m", "property": "spin–orbit splittings at the band edges", "method": {"name": "r²SCAN with spin–orbit coupling", "program": "dft", "known_error": "In our tests on 11 semiconductors with no atom heavier than tellurium, r²SCAN's split-off energies were typically 5% under the measured ones (in Carrier and Wei, arXiv:cond-mat/0403409), while its gaps are usually too narrow, and its spin splittings have had only one test against measurement (Sakano et al., arXiv:1205.3005)."}, "notes": ["The bands, and so the gap, were made self-consistent with spin–orbit coupling, with no atom moved.", "The crystal has an inversion, which with time reversal keeps every level twofold, so no band's spins are split.", "Coordinates of k are in the reciprocal axes of the conventional cell.", "The remaining notes are on the crystal's structure and ground state.", "The gap in r²SCAN+rVV10 is typically 20 to 30% too narrow, by our tests.", "With spin–orbit coupling a gap in r²SCAN+rVV10 is usually too narrow, so it needn't be nearer the real one than the gap without."], "structure": {"cell": {"a": 8.004, "c": 9.514}, "sites": [["Cs", "4d", 0, 0.5, 0.25], ["Tl", "4e", 0, 0, 0.2043], ["H", "8h", 0.2375, 0.4066, 0], ["Se", "8h", 0.2213, 0.7575, 0]], "relaxed_in": "r²SCAN+rVV10", "starting_structure": "a calculated one, made by putting other elements into a structure from the Materials Project or the Crystallography Open Database and relaxing it with the learned potential PET-OMat"}, "values": {"r²SCAN_gap_without_the_coupling_eV": 2.19, "r²SCAN_gap_with_the_coupling_eV": 1.97, "valence_top_at": "near k = (0, 0, 0.92)", "conduction_bottom_at": "zone-boundary point k = (0, 0, 1)", "valence_spin_splitting_meV": 0, "valence_spin_splitting_coefficient_α_eV_Å": 0, "conduction_spin_splitting_meV": 0, "conduction_spin_splitting_coefficient_α_eV_Å": 0}, "ground_state": {"method": "r²SCAN+rVV10", "program": "dft", "energy_above_hull_meV_per_atom": 21, "magnetic_order": "none"}, "notes_on_the_results": {"notes": ["Without the coupling, neither edge is a threefold level that lies clear of the other bands, so no split-off energy is given."]}, "run_times": {"this_property": ["r²SCAN single point, 2 runs (12 atoms): 5 s (3×3×3 k-mesh) and 11 s (5×5×5 k-mesh) on 4 vCPUs (Intel Xeon 6975P-C).", "r²SCAN single point with band energies, 2 runs (12 atoms, 3×3×3 k-mesh): 4 s (bands at 3 k-points) and 13 s (bands at 45 k-points) on 4 vCPUs.", "r²SCAN+SOC single point with band energies (12 atoms, 3×3×3 k-mesh, with a search for the band edges over many further k-points): 9 s on 16 vCPUs (Intel Xeon).", "Together these used 4.6 vCPU-minutes."]}}